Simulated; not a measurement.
{"formula": "Y3AgZn8", "space_group": "R3m", "property": "electric field gradients and quadrupole couplings", "method": {"name": "r²SCAN", "program": "dft", "known_error": "In our tests on 74 crystals, 83 quadrupole couplings of various elements lay typically 10% from the measured ones, and within 25% four times in five, though small ones can be far off."}, "notes": ["The gradients are for atoms at rest. Vzz is the tensor's principal value of largest size. A coupling is the size of eQVzz/h, for the isotope's tabulated quadrupole moment Q (Stone, IAEA, INDC(NDS)-0833, 2021). A site's number counts its element's sites in the structure's order."], "caution": "Some of these results are doubtful; see the notes after them.", "values": {"sites": {"Y1": {"Vzz_1e21_V_per_m2": -2.34, "asymmetry": 0.0}, "Y2": {"Vzz_1e21_V_per_m2": -1.83, "asymmetry": 0.0}, "Y3": {"Vzz_1e21_V_per_m2": null}, "Ag": {"Vzz_1e21_V_per_m2": 0.29, "asymmetry": 0.0}, "Zn1": {"Vzz_1e21_V_per_m2": -2.36, "asymmetry": 0.0, "Vzz_axis": "along c", "isotope": "67Zn", "quadrupole_coupling_size_MHz": 6.95, "highest_NQR_line_MHz": 2.09}, "Zn2": {"Vzz_1e21_V_per_m2": 3.62, "asymmetry": 0.0, "Vzz_axis": "along c", "isotope": "67Zn", "quadrupole_coupling_size_MHz": 10.7, "highest_NQR_line_MHz": 3.2}, "Zn3": {"Vzz_1e21_V_per_m2": -3.56, "asymmetry": 0.36, "Vzz_axis": "at right angles to c", "isotope": "67Zn", "quadrupole_coupling_size_MHz": 10.5, "highest_NQR_line_MHz": 3.08}, "Zn4": {"Vzz_1e21_V_per_m2": -2.75, "asymmetry": 0.87, "Vzz_axis": "at 62° to its shortest bond (to Zn)", "isotope": "67Zn", "quadrupole_coupling_size_MHz": 8.12, "highest_NQR_line_MHz": 2.19}}}, "structure": {"cell": {"a": 5.317, "c": 26.419}, "sites": [["Y", "3a", 0, 0, 0], ["Y", "3a", 0, 0, 0.1267], ["Y", "3a", 0, 0, 0.5103], ["Ag", "3a", 0, 0, 0.6297], ["Zn", "3a", 0, 0, 0.3152], ["Zn", "3a", 0, 0, 0.8173], ["Zn", "9b", 0.1659, 0.8341, 0.399], ["Zn", "9b", 0.1662, 0.8338, 0.9]], "relaxed_in": "r²SCAN", "starting_structure": "a calculated one from the Alexandria database"}, "ground_state": {"method": "r²SCAN", "program": "dft", "energy_above_hull_meV_per_atom": 74, "magnetic_order": "none"}, "notes_on_the_results": {"notes": ["In 10²¹ V/m², Vzz comes out as +0.05 (asymmetry 0.00) at Y3. That isn't given as a value, since it changes much with the k-points.", "At Y1, Y2 and Ag, a coarser mesh of k-points may change the gradient by up to a quarter, or by 0.04 × 10²¹ V/m² where it is small.", "Where the asymmetry is near 1, Vzz's sign and axis say little."]}, "run_times": {"this_property": ["r²SCAN single point with electric field gradients (12 atoms, 864 k-points): 21 s on 16 vCPUs (AMD EPYC).", "r²SCAN single point with electric field gradients (12 atoms, 500 k-points): 42 s on 4 vCPUs (AMD EPYC).", "Together these used 8.4 vCPU-minutes."]}}